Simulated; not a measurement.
{"formula": "Ca2AgFeO3Se", "space_group": "P4/nmm", "property": "pair of antisites", "of": {"defect": "two of Ag, Ca and Fe on each other's sites", "charge": 0}, "method": {"name": "r²SCAN supercell, relaxed in a fixed cell", "program": "dft", "known_error": "It wasn't checked against measurement; in our tests larger cells changed it by up to 0.52 eV, and may change it by more where the two atoms aren't neighbours or leave their sites."}, "notes": ["Only the neutral defect was calculated, though in a crystal with a gap a charged one may cost less.", "An element's sites are numbered in the order in which the structure lists them.", "The remaining notes are on the crystal's structure and ground state.", "r²SCAN can choose the wrong magnetic order, or give one to a crystal that really has none."], "caution": "The crystal's structure or ground state is in some doubt; see the notes after the results.", "values": {"energy_to_exchange_two_nearby_atoms_eV": null}, "structure": {"origin_choice": 2, "cell": {"a": 3.877, "c": 16.014}, "sites": [["Ag", "2a", 0.75, 0.25, 0], ["Ca", "2c", 0.25, 0.25, 0.2136], ["Ca", "2c", 0.25, 0.25, 0.4191], ["Fe", "2c", 0.25, 0.25, 0.6747], ["O", "2c", 0.25, 0.25, 0.5577], ["O", "4f", 0.75, 0.25, 0.3053], ["Se", "2c", 0.25, 0.25, 0.8755]], "relaxed_in": "r²SCAN", "starting_structure": "a calculated one from the Open Quantum Materials Database"}, "ground_state": {"method": "r²SCAN", "program": "dft", "energy_above_hull_meV_per_atom": 26, "magnetic_order": "antiferromagnetic"}, "notes_on_the_results": {"notes": ["Its energy isn't settled. Of the 78 atoms over 5.1 Å away, it moves 2 by more than the 0.5 Å that is allowed. The largest such move is Ag's 0.52 Å, so the supercell may be too small for it, or the crystal unstable. The crystal itself has a lower form, into which the defect lets it relax. With both atoms back on their own sites, the supercell of 128 atoms relaxes to 8 meV per atom under the crystal, or 1.00 eV in all. There Ag has moved furthest, by 0.52 Å, and to within 0.1 Å the space group is Cm. In a supercell of 128 atoms that repeats every 11.0 Å, the calculation gave 2.65 eV for the exchange of Ag–Ca1 (3.93 Å). The swap is set against the supercell relaxed without it, which lies 1.00 eV under the undistorted crystal. A lone swap's energy in this crystal may be very different, so nothing here counts as a value. A learned potential (PET-OMat) finds the crystal itself ready to distort, as DFT does, so DFT started from the undistorted crystal. Other minima weren't looked for, and one may be lower.", "The remaining notes are on the crystal's structure and ground state.", "Without a U, the gap in r²SCAN of a compound with moments on an open d shell can be several times too narrow."]}, "run_times": {"this_property": ["The learned potential PET-OMat, relaxations of a supercell with an antisite pair (128 atoms, 6 defect positions): 2.6 min on 16 vCPUs (AMD EPYC).", "r²SCAN relaxation in a fixed cell, 8 runs (128 atoms, 4 k-points, spin-polarised): from 2.0 min (5 steps) to 6.2 min (15 steps) on 16 vCPUs, summing to 34 min.", "r²SCAN single point, 14 runs (spin-polarised): from 18 s (32 atoms, 32 k-points) to 3.4 min (128 atoms, 4 k-points) on 16 vCPUs, summing to 24 min.", "r²SCAN single point (32 atoms, 16 k-points, spin-polarised): 41 s on 4 vCPUs (Intel Xeon).", "Together these used 16 vCPU-hours.", "Its runs, timed or not, include those on the perfect crystal."]}}